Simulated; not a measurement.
{"formula": "SiO2", "space_group": "P4_12_12", "property": "core-level shift in X-ray photoemission", "of": {"line": "O 1s", "reference": "IrO₂, in space group 136"}, "method": {"name": "r²SCAN without spin–orbit coupling, with a core electron taken out of one atom in a supercell of 48 atoms, and the valence electrons relaxed (ΔSCF). Our own script subtracts the reference crystal's result", "program": "VASP 6.6.1, with our DFT code and pydefect 0.10.1 for a charged supercell's images", "known_error": "In our tests on 16 lines of oxides with a gap, 11 shifts were 0.4 to 1.5 eV above the measured ones, by 1.1 on average, and the others, which were Ti's and those of the narrow-gap Bi₂O₂Se, were up to 0.8 below them."}, "notes": ["The hole leaves the supercell charged. The screening part includes a correction of +1.07 eV for its periodic images, with the electrons' permittivity of 2.2 that our DFT code gives in r²SCAN.", "Counted from the valence band's top, as the known error's measurements of such crystals are too, a shift tells as much of that top as of the atom's charge. Counted from the Fermi level, as most spectra are, the line would lie higher by up to that top's real distance from the conduction band. The top is r²SCAN's, whose error differs between kinds of state, so a small shift between two crystals with unlike tops may be the functional's.", "A positive shift is a higher binding energy than the reference's. The initial-state part is from the level's depth in the ground state, and the screening part is positive where the hole is screened less well than in the reference. Satellites, vibrations and surfaces are left out.", "The level's depth is from the crystal's own cell, and the screening part from two runs of the supercell with the same settings, with the hole and without. There the hole's atom is a species of its own, and the others may have softer PAW files.", "The reference was calculated at its measured structure.", "The remaining notes are on the crystal's structure and ground state.", "A real form can lie above another if it is made at high pressure or temperature. DFT can also misrank two forms, as r²SCAN puts rutile above anatase, and hcp Co above bcc.", "The gap in r²SCAN is typically 20 to 30% too narrow, by our tests."], "caution": "The crystal's structure or ground state is in some doubt; see the notes after the results.", "values": {"binding_energy_from_the_valence_band_top_eV": 529.73, "binding_energy_shift_eV": -0.27, "initial_state_part_eV": -3.82, "screening_part_eV": 3.55, "counted_from": "the valence band's top", "reference_counted_from": "the Fermi level"}, "structure": {"cell": {"a": 4.984, "c": 6.926}, "sites": [["Si", "4a", 0.1982, 0.1982, 0], ["O", "8b", 0.1081, 0.7616, 0.4309]], "relaxed_in": "r²SCAN", "starting_structure": "a measured one from the Crystallography Open Database"}, "ground_state": {"method": "r²SCAN", "program": "our DFT code", "energy_above_hull_meV_per_atom": 7, "magnetic_order": "none"}, "notes_on_the_results": {"notes": ["The remaining notes are on the crystal's structure and ground state.", "The crystal lies 7 meV per atom above another structure of this formula, a measured one (COD 9005017) in space group P3_221."]}, "run_times": {"this_property": ["Our DFT code, r²SCAN DFPT permittivity and Born charges with their ground state (12 atoms, 64 k-points, 64-point k-mesh for the density and further k-points of its own for the field's response): 3 s on 16 vCPUs (AMD EPYC).", "pydefect, image-charge correction: 1 s on 4 vCPUs (Intel Xeon).", "Its runs, timed or not, include those on its reference."]}}